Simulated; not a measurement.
{"formula": "Cr4OF11", "space_group": "P2", "property": "effective masses", "method": {"name": "r²SCAN+U without spin–orbit coupling or phonons, as the bare bands' conductivity masses, averaged over each edge's carriers at 300 K", "program": "The DFT code and BoltzTraP2 26.3.1"}, "notes": ["A carrier's mass is the harmonic mean over directions.", "The distance to the next band is the least at one k-point, among the states within 0.1 eV of the edge.", "A density-of-states mass is that of one band with both spins which would hold as many carriers.", "The moments are held in their order, which a real crystal may have lost at 300 K. Another order, even of nearly the same energy, can halve or double a heavy mass.", "Values are capped at 50 mₑ. A heavier mass is only rough, and the interpolation's noise can make it far too light.", "The calculated cell is nearly 2 copies of a smaller one. That folds the bands, so the next band can be the same one, brought from another wavevector.", "These masses can depend strongly on the U, and with the same U two codes differed by a quarter in one of our tests. Real carriers in such a crystal may hop as small polarons, which are left out.", "The remaining notes are on the crystal's structure and ground state.", "In our tests on five chlorides and bromides, the gap in r²SCAN with a U was up to 1.5 eV too narrow. We have tested no fluoride, whose gap may be several eV too narrow.", "r²SCAN+U can choose the wrong magnetic order, or give one to a crystal that really has none."], "caution": "Some of these results are doubtful; see the notes after them.", "values": {"electron_mass_mₑ": 4.3, "electron_masses_by_direction_mₑ": {"along c": 1.6, "normal to the bc plane": 18, "along b": 35}, "electron_density_of_states_mass_mₑ": 4.0, "effective_density_of_conduction_states_at_300_K_per_cm3": 2e+20, "distance_to_the_next_conduction_band_of_its_spin_eV": 1.42, "distance_to_the_conduction_bottom_of_the_other_spin_eV": 2.33, "hole_mass_mₑ": 13, "hole_masses_by_direction_mₑ": {"along c": 5.0, "normal to the bc plane": "over 50", "along b": "over 50"}, "hole_density_of_states_mass_mₑ": 15, "effective_density_of_valence_states_at_300_K_per_cm3": 1.4e+21, "distance_to_the_next_valence_band_of_its_spin_eV": 0.27, "distance_to_the_valence_top_of_the_other_spin_eV": 2.04}, "structure": {"cell": {"a": 5.251, "b": 4.929, "c": 7.094, "beta": 95.22}, "sites": [["Cr", "2e", 0.0004, 0, 0.2375], ["Cr", "2e", 0.4992, 0.4951, 0.7498], ["O", "1a", 0, 0.126, 0], ["F", "1b", 0, 0.8792, 0.5], ["F", "1c", 0.5, 0.3557, 0], ["F", "1d", 0.5, 0.6328, 0.5], ["F", "2e", 0.1838, 0.6791, 0.1838], ["F", "2e", 0.1845, 0.3106, 0.6853], ["F", "2e", 0.315, 0.1803, 0.3164], ["F", "2e", 0.3152, 0.8107, 0.8175]], "relaxed_in": "r²SCAN+U (U = 1 eV on Cr)", "starting_structure": "a calculated one from the Alexandria database"}, "ground_state": {"method": "r²SCAN+U", "program": "dft", "energy_above_hull_meV_per_atom": 30, "magnetic_order": "ferromagnetic", "kind_of_order_is_decided_in_this_method": false}, "notes_on_the_results": {"notes": ["Holes: 4.98 mₑ along c, 53 normal to the bc plane and 150 along b, with a harmonic mean of 13.3. Their density-of-states mass, that of one band with both spins which would hold as many carriers as all their valleys do, is 14.6 mₑ. At the edge's own wavevector, the next band of its spin lies 0.66 eV lower. Among the states within 0.1 eV of the edge, that vertical distance falls to about 0.27 eV. The other spin's edge lies about 2.04 eV lower.", "The gap of these bands, 0.91 eV, is well under HSE06's, 2.58, but HSE06 can overstate the gaps of such compounds, so either may be the nearer.", "The remaining notes are on the crystal's structure and ground state.", "The magnetic order is undecided, since the lowest states are too close to rank with confidence."], "on_the_method": {"known_error": "We have no test on magnets or on bands as narrow as its electrons' and holes', whose masses depend strongly on the functional and the U, and whose real carriers often hop as small polarons."}}, "run_times": {"this_property": ["r²SCAN+U single point with band energies, 6 runs (16 atoms, 200 k-points, spin-polarised): from 22 s (bands at 1 k-point) to 62 s (bands at 320 k-points) on 16 vCPUs (AMD EPYC), summing to 4.6 min.", "BoltzTraP2, band interpolation and Boltzmann transport (16 atoms, 4 bands, 611 irreducible k-points): 7 s on 4 vCPUs (AMD EPYC).", "Together these used 75 vCPU-minutes."]}}